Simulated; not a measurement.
{"material": "4 layers of InSe, stacked as AbbA BccB CbbC AccA", "series": ["4 layers of InSe: the stacking changes"], "method": "Plane-wave PAW DFT in VASP, with static nuclei and a dipole correction, for a free-standing stack. It's relaxed in r²SCAN+rVV10 at 380 eV and 9×9 k-points, and again in each of rev-vdW-DF2, optB86b-vdW and LDA, on that method's own lattice. The lattice is the lone layer's. HSE06-D3(BJ) gives single points on the r²SCAN+rVV10 structures, at 350 eV and 6×6 k-points. Levels are generalised Kohn–Sham ones, on the mesh and the lines of symmetry, or for HSE06 on its mesh and at the main method's edges and valleys. Spin–orbit coupling is left out unless it's named, and starts with spin were tried in r²SCAN+rVV10. Each layer's type of structure is assumed, and it may never have been made in that form. The stacking is chosen, and keeps its threefold symmetry. It needn't be the lowest. The FFT grids are set by hand, so that compared runs share them, and VASP warns wherever one is under its accurate size.", "definitions": "A stacking's letters are its planes' sites from the bottom, with capitals for the anions and a space between layers. Two layers are parallel if the sites run the same way from the first plane of each to its second. The binding energy is against the layers alone on the same lattice, per area of one interface, and a spacing is between the facing planes of atoms. The potential's step is the electrostatic potential in the vacuum above less that below, and so is positive where the dipole points up. An electron's vacuum level is that much higher below than above. The polarisation is the dipole per area, which is ε₀ times the step. The moved electrons are those that cross the middle of a gap as the layers are put together.", "known_errors": ["Against measurements, r²SCAN+rVV10's mean absolute error, as a share of their mean, is 16% for the steps of BN's and four dichalcogenides' parallel stacks of 2 to 6 layers (chiefly Wang et al., arXiv:2108.07659, and Cao et al., arXiv:2407.20303; 14 values, mostly too low; 18% in changes between like cases, with 13 of 16 the right way; mark met); 0.3% for hexagonal layers' lattice constants, against their bulk crystals' (11 values, mostly too high; 2.2% in changes between like cases, with 53 of 53 the right way; mark met); 1.6% for the distances between layers' middles, against their bulk crystals' (13 values, mostly too high; 3.4% in changes between like cases, with 67 of 67 the right way; mark met). The marks are our own, and were set beforehand.", "r²SCAN+rVV10's steps are 10% off measured ones in bilayers and 20% in thicker stacks, for BN and dichalcogenides. It puts MoS₂'s above those of WS₂, MoSe₂ and WSe₂, where the one study of all four puts it lowest.", "The LDA has no long-range dispersion. Its binding energies in an early sample of bilayers differ from r²SCAN+rVV10's by 34% (144 cases, mostly below, and 50% at worst).", "Band edges and gaps weren't checked against measurements. These methods' gaps, HSE06's included, are usually under a free layer's quasiparticle gap."], "layers": [{"layer": "InSe", "structure": "of GaSe's type", "r²SCAN+rVV10": {"own_lattice_constant_A": 4.005, "strain_percent": 0.0, "size_of_its_own_step_V": 0.0}}], "each_layer_against_the_one_below": ["parallel", "antiparallel", "parallel"], "lattice_constant_A": {"r²SCAN+rVV10": 4.005, "rev-vdW-DF2": 4.035, "optB86b-vdW": 4.022, "LDA": 3.951}, "binding_energy_meV_per_A2": {"r²SCAN+rVV10": 14.87, "LDA": 10.08}, "spacings_from_the_bottom_A": {"r²SCAN+rVV10": [3.121, 3.163, 3.121], "rev-vdW-DF2": [3.004, 3.073, 3.004], "optB86b-vdW": [3.011, 3.074, 3.011], "LDA": [2.875, 2.952, 2.875]}, "potential's_step_mV": {"r²SCAN+rVV10": 0.0, "rev-vdW-DF2": 0.0, "optB86b-vdW": 0.0, "LDA": 0.0, "HSE06-D3(BJ)": 0.0}, "methods_agree_on_its_sign": "too small to tell", "polarisation_pC_per_m": {"r²SCAN+rVV10": 0.0, "rev-vdW-DF2": 0.0, "optB86b-vdW": 0.0, "LDA": 0.0, "HSE06-D3(BJ)": 0.0}, "rise_of_the_mean_potential_at_the_atoms_from_each_layer_to_the_next_mV": {"r²SCAN+rVV10": [11.5, 0.0, -11.5], "rev-vdW-DF2": [8.4, 0.0, -8.4], "rev-vdW-DF2 with spin–orbit coupling": [8.2, 0.0, -8.2], "optB86b-vdW": [7.5, 0.0, -7.5], "LDA": [1.7, 0.0, -1.7], "HSE06": [12.7, 0.0, -12.7]}, "electrons_moved_up_across_each_gap_1e12_per_cm2": {"r²SCAN+rVV10": [0.22, 0.0, -0.22]}, "gap_eV": {"r²SCAN+rVV10": 1.184, "rev-vdW-DF2": 0.605, "rev-vdW-DF2 with spin–orbit coupling": 0.589, "optB86b-vdW": 0.683, "LDA": 0.691, "HSE06": 1.517}, "valence_and_conduction_edges_against_the_vacuum_above_eV": {"r²SCAN+rVV10": [-5.734, -4.55], "rev-vdW-DF2": [-5.638, -5.033], "rev-vdW-DF2 with spin–orbit coupling": [-5.614, -5.024], "optB86b-vdW": [-5.614, -4.931], "LDA": [-5.558, -4.867], "HSE06": [-5.943, -4.425]}, "their_places": {"r²SCAN+rVV10": ["0.11 of the way from Γ to K, with 16%, 34%, 34% and 16% on the layers from the bottom", "Γ, with 19%, 31%, 31% and 19% on the layers from the bottom"], "rev-vdW-DF2 with spin–orbit coupling": ["0.15 of the way from Γ to K, with 16%, 34%, 34% and 16% on the layers from the bottom", "Γ, with 23%, 27%, 27% and 23% on the layers from the bottom"], "HSE06": ["0.11 of the way from Γ to K, with 15%, 35%, 35% and 15% on the layers from the bottom", "Γ, with 19%, 31%, 31% and 19% on the layers from the bottom"]}, "r²SCAN+rVV10_structure": {"cell_A": [[3.4685, -2.0026, 0.0], [3.4685, 2.0026, 0.0], [0.0, 0.0, 45.0]], "fractional_positions": {"Se": "0.0000 0.0000 0.1579; 0.0000 0.0000 0.2767; 0.3333 0.3333 0.3461; 0.3333 0.3333 0.4649; 0.6667 0.6667 0.5351; 0.6667 0.6667 0.6539; 0.0000 0.0000 0.7233; 0.0000 0.0000 0.8421", "In": "0.3333 0.3333 0.1863; 0.3333 0.3333 0.2483; 0.6667 0.6667 0.3745; 0.6667 0.6667 0.4364; 0.3333 0.3333 0.5636; 0.3333 0.3333 0.6255; 0.6667 0.6667 0.7517; 0.6667 0.6667 0.8137"}}, "run_times": ["r²SCAN+rVV10 relaxation in VASP, 3 runs (4 atoms): 139 to 314 s each on 8 vCPUs (AMD EPYC, Intel Xeon).", "r²SCAN+rVV10 relaxation in VASP (16 atoms): 1,881 s on 16 vCPUs (AMD EPYC).", "r²SCAN+rVV10 single point and bands in VASP (16 atoms): 660 s on 32 vCPUs (AMD EPYC).", "rev-vdW-DF2 relaxation in VASP, 2 runs (4 atoms): 170 to 203 s each on 8 vCPUs (AMD EPYC).", "rev-vdW-DF2 relaxation in VASP (16 atoms): 675 s on 16 vCPUs (AMD EPYC).", "rev-vdW-DF2 single point and bands in VASP (16 atoms): 350 s on 16 vCPUs (AMD EPYC).", "rev-vdW-DF2 single point and bands with spin–orbit coupling in VASP (16 atoms): 1,229 s on 32 vCPUs (Intel Xeon).", "optB86b-vdW relaxation in VASP, 2 runs (4 atoms): 135 to 178 s each on 8 vCPUs (AMD EPYC).", "optB86b-vdW relaxation in VASP (16 atoms): 553 s on 16 vCPUs (AMD EPYC).", "optB86b-vdW single point and bands in VASP (16 atoms): 558 s on 16 vCPUs (AMD EPYC).", "LDA relaxation in VASP, 2 runs (4 atoms): 49 to 68 s each on 8 vCPUs (AMD EPYC).", "LDA relaxation in VASP (16 atoms): 644 s on 16 vCPUs (AMD EPYC).", "LDA single point and bands in VASP (16 atoms): 287 s on 16 vCPUs (AMD EPYC).", "r²SCAN+rVV10 single points with spin in VASP (16 atoms): 1,643 s on 16 vCPUs (Intel Xeon).", "r²SCAN+rVV10 single points of the layers, together and alone, in VASP (16 atoms): 1,202 s on 16 vCPUs (AMD EPYC).", "HSE06-D3(BJ) single point in VASP (16 atoms): 1,984 s on 32 vCPUs (AMD EPYC)."]}